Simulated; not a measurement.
{"film": "amorphous In–Ga–Zn oxide (In:Ga:Zn = 1:1:4)", "defect": "none", "method": "Plane-wave PAW DFT in VASP 6.6.1, with the potentials In_d, Ga_d_GW, Zn, O and H, at 450 eV, in a periodic amorphous cell of about 72 metal atoms, made self-consistent at the one k-point (¼, ¼, ¼). Each run begins with a rough one in PBEsol, which in a charged cell gives a BRMIX warning, as it starts from neutral atoms. Every run is a single point at a structure that r²SCAN relaxed in our DFT code, in a cell that a learned potential had quenched. r²SCAN and LAK are meta-GGAs, and HSE06 is a screened hybrid. A shift is a core electron's binding energy, as XPS sees it, less its element's mean in the perfect cell. An initial-state shift has no hole, and is that of the depth of r²SCAN's 1s level, for the metals too. A shift with the hole comes from the cost in total energy of taking an electron from one atom's O 1s, In 3d, Ga 2p or Zn 2p shell and out of the cell, while the valence electrons relax, without spin, and the atoms and the other core electrons are held. That cost less the 1s level's depth is set against its mean over eight O, or two atoms of that metal, drawn at random from the perfect cell, and the difference is added to the initial-state shift. So a cell's drawn atoms of one element have the same mean shift in every method, and the methods' agreement on the metals is partly by construction. The crystals were relaxed in r²SCAN in VASP, and then run likewise. In, Ga and Zn count as bonded to O within 2.65, 2.35 and 2.5 Å, and to H within 2.45, 2.2 and 2.25, and H to O within 1.3.", "film's_making": "The film is modelled by 6 cubic, periodic and stoichiometric cells of 156 atoms, with no surface and no hydrogen of their own. A learned potential cooled each from a melt, at 10 K/ps from 1,900 to 700 K, at no pressure. 2 more of this film's cells were dropped for beginning to crystallise. r²SCAN relaxed the cells to zero pressure, though a cube keeps a shear stress of about 1 GPa, and aged them: it put a vacancy (neutral, and +2) or a proton at each O, or a hydride beside each metal atom, relaxed, undid that and relaxed again, and kept any form that was over 0.04 eV lower with no O–O or metal–metal bond. A wider search can still find lower ones. A sputtered or ALD film isn't made so, and its structure may differ.", "known_errors": "An initial-state shift can have the wrong sign beside a defect: in our first 450 or so defects, r²SCAN's hole added 0.4 to 1.0 eV at a hydroxyl, and took 0.3 to 1.0 eV from a metal with trapped electrons, 0.2 ± 0.1 from a hydride's metal and 0.1 ± 0.2 from an O beside a vacancy. Beside a charged defect that was alone, with no free carriers, the shifts would be roughly 0.2 eV higher for each positive charge and lower for each negative one, which can be 100% of them, and that isn't added. The few drawn atoms leave the zero of the shifts with a hole unsure by about 0.04 eV, or 8% of a shift of 0.5 eV. In five defects' cells, a cutoff of 600 eV or four k-points moved r²SCAN's shifts by at most 0.01 eV, or 2% of their mean size. Between gases, such shifts were within about 5% of those of PySCF with all electrons, though each metal had only two or three gases. No larger cell was tried, and no second code has repeated a film.", "lab_check": "Against hydroxyls' measured O 1s shifts in eight crystalline hydroxides and oxyhydroxides, r²SCAN's were 14% (0.16 eV) off on average, mostly too small, which passes our bar of 25%. LAK's and HSE06's were 12% off. In amorphous InGaZnO₄, ZnGa₂O₄ and ZnAl₂O₄, seven separations of O 1s from a metal's line, less the same in that metal's own oxide, were 92% (0.23 eV) off in r²SCAN, which misses that bar, though the sources themselves scatter by 0.1 to 0.3 eV. The shifts of metal–metal bonds in GaSe and InSe had the right sign and were 33% too small, but are too few for a test. No shift at a vacancy or a hydride was checked.", "series": "XPS shifts: perfect cells of amorphous In–Ga–Zn oxide (In:Ga:Zn = 1:1:4)", "cell": {"name": "cell 4", "atoms": "In12 Ga12 Zn48 O84", "side_Å": 12.52, "film's_density_g/cm³": 5.7}, "atoms": [{"line": "In 3d of atom 2", "neighbours": "O at 2.07, 2.10, 2.12, 2.21, 2.30 and 2.33 Å; nearest metal Zn at 2.97 Å", "initial-state_shift_in_r²SCAN_eV": -0.09, "shift_with_the_hole_eV": {"r²SCAN": -0.05, "LAK": -0.06, "HSE06": -0.05}}, {"line": "In 3d of atom 4", "neighbours": "O at 2.13, 2.15, 2.18, 2.22, 2.32 and 2.36 Å; nearest metal Ga at 2.89 Å", "initial-state_shift_in_r²SCAN_eV": 0.03, "shift_with_the_hole_eV": {"r²SCAN": -0.01, "LAK": 0.0, "HSE06": -0.02}}, {"line": "Ga 2p of atom 17", "neighbours": "O at 1.81, 1.85, 1.88 and 1.96 Å; nearest metal Zn at 2.95 Å", "initial-state_shift_in_r²SCAN_eV": 0.46, "shift_with_the_hole_eV": {"r²SCAN": 0.45, "LAK": 0.47, "HSE06": 0.47}}, {"line": "Ga 2p of atom 22", "neighbours": "O at 1.83, 1.86, 1.87 and 1.88 Å; nearest metal In at 2.96 Å", "initial-state_shift_in_r²SCAN_eV": -0.23, "shift_with_the_hole_eV": {"r²SCAN": -0.23, "LAK": -0.25, "HSE06": -0.25}}, {"line": "Zn 2p of atom 36", "neighbours": "O at 1.91, 1.91, 1.93 and 2.13 Å; nearest metal Zn at 2.71 Å", "initial-state_shift_in_r²SCAN_eV": 0.07, "shift_with_the_hole_eV": {"r²SCAN": 0.03, "LAK": -0.01, "HSE06": 0.04}}, {"line": "Zn 2p of atom 38", "neighbours": "O at 1.97, 2.04, 2.05, 2.13 and 2.36 Å; nearest metal Zn at 2.69 Å", "initial-state_shift_in_r²SCAN_eV": 0.39, "shift_with_the_hole_eV": {"r²SCAN": 0.43, "LAK": 0.47, "HSE06": 0.42}}, {"line": "O 1s of atom 105", "neighbours_(and_how_many_O_each_metal_has)": "Zn at 1.92 Å (4 O), Zn at 1.96 Å (4 O), Zn at 1.97 Å (4 O), Zn at 2.03 Å (4 O)", "initial-state_shift_in_r²SCAN_eV": -0.41, "shift_with_the_hole_eV": {"r²SCAN": -0.34, "LAK": -0.37, "HSE06": -0.38}}, {"line": "O 1s of atom 117", "neighbours_(and_how_many_O_each_metal_has)": "Zn at 1.94 Å (4 O), Zn at 1.96 Å (4 O), Zn at 1.97 Å (4 O), Zn at 2.05 Å (5 O)", "initial-state_shift_in_r²SCAN_eV": -0.14, "shift_with_the_hole_eV": {"r²SCAN": -0.13, "LAK": -0.16, "HSE06": -0.14}}, {"line": "O 1s of atom 124", "neighbours_(and_how_many_O_each_metal_has)": "Ga at 1.84 Å (4 O), Zn at 1.91 Å (4 O), Zn at 1.94 Å (4 O)", "initial-state_shift_in_r²SCAN_eV": -0.37, "shift_with_the_hole_eV": {"r²SCAN": -0.21, "LAK": -0.21, "HSE06": -0.22}}, {"line": "O 1s of atom 127", "neighbours_(and_how_many_O_each_metal_has)": "Zn at 1.96 Å (4 O), In at 2.07 Å (5 O), In at 2.08 Å (5 O)", "initial-state_shift_in_r²SCAN_eV": -0.25, "shift_with_the_hole_eV": {"r²SCAN": -0.28, "LAK": -0.27, "HSE06": -0.26}}, {"line": "O 1s of atom 140", "neighbours_(and_how_many_O_each_metal_has)": "Ga at 1.82 Å (4 O), Zn at 1.89 Å (4 O), Zn at 1.94 Å (4 O)", "initial-state_shift_in_r²SCAN_eV": -0.34, "shift_with_the_hole_eV": {"r²SCAN": -0.13, "LAK": -0.12, "HSE06": -0.15}}, {"line": "O 1s of atom 141", "neighbours_(and_how_many_O_each_metal_has)": "In at 2.15 Å (6 O), In at 2.19 Å (6 O), In at 2.36 Å (6 O), Zn at 2.39 Å (5 O)", "initial-state_shift_in_r²SCAN_eV": 0.2, "shift_with_the_hole_eV": {"r²SCAN": -0.2, "LAK": -0.17, "HSE06": -0.17}}, {"line": "O 1s of atom 147", "neighbours_(and_how_many_O_each_metal_has)": "Ga at 1.85 Å (4 O), Zn at 2.01 Å (4 O), Zn at 2.01 Å (5 O), Zn at 2.03 Å (4 O)", "initial-state_shift_in_r²SCAN_eV": 0.44, "shift_with_the_hole_eV": {"r²SCAN": 0.59, "LAK": 0.58, "HSE06": 0.61}}, {"line": "O 1s of atom 150", "neighbours_(and_how_many_O_each_metal_has)": "Zn at 1.99 Å (4 O), Zn at 2.01 Å (4 O), Zn at 2.11 Å (4 O), In at 2.18 Å (6 O)", "initial-state_shift_in_r²SCAN_eV": 0.19, "shift_with_the_hole_eV": {"r²SCAN": 0.01, "LAK": 0.02, "HSE06": 0.01}}], "initial-state_shifts_of_all_its_atoms_in_r²SCAN_eV": {"In": {"atoms": 12, "standard_deviation": 0.25, "least": -0.42, "most": 0.38, "mean_by_neighbours,_where_three_or_more_have_them": {"the 5 with 5 O": -0.07, "the 7 with 6 O": 0.05}}, "Ga": {"atoms": 12, "standard_deviation": 0.38, "least": -0.56, "most": 0.77, "mean_by_neighbours,_where_three_or_more_have_them": {"the 12 with 4 O": 0.0}}, "Zn": {"atoms": 48, "standard_deviation": 0.34, "least": -0.53, "most": 0.83, "mean_by_neighbours,_where_three_or_more_have_them": {"the 42 with 4 O": 0.0, "the 6 with 5 O": 0.02}}, "O": {"atoms": 84, "standard_deviation": 0.39, "least": -0.64, "most": 1.42, "mean_by_neighbours,_where_three_or_more_have_them": {"the 3 with Ga2Zn2": 0.85, "the 9 with GaZn2": -0.37, "the 10 with GaZn3": 0.42, "the 5 with In2GaZn": 0.2, "the 4 with In2Zn2": -0.06, "the 4 with In3Zn": 0.0, "the 7 with InGaZn": -0.21, "the 7 with InGaZn2": 0.26, "the 16 with InZn3": -0.06, "the 12 with Zn4": -0.13}}}, "mean_binding_energy_of_O_1s_less_a_metal_line's,_less_the_same_in_its_crystalline_oxide_eV": {"In 3d, against In₂O₃": {"r²SCAN": 0.05, "LAK": 0.03, "HSE06": 0.01}, "Ga 2p, against β-Ga₂O₃": {"r²SCAN": -0.29, "LAK": -0.29, "HSE06": -0.32}, "Zn 2p, against ZnO": {"r²SCAN": -0.37, "LAK": -0.37, "HSE06": -0.37}}, "mean_seconds_for_one_hole_on_16_vCPUs,_with_the_last_two_starting_from_r²SCAN's_orbitals": {"the start in PBEsol": 266, "r²SCAN": 459, "LAK": 438, "HSE06": 2719}, "run_times": ["r²SCAN ground state, with core levels and field gradients, in VASP (156 atoms): 666 s on 16 vCPUs (AMD EPYC).", "single points with a core hole in r²SCAN, then LAK, then HSE06, in VASP, 14 runs (156 atoms): 3,038 to 5,184 s each on 16 vCPUs (AMD EPYC, Intel Xeon).", "LAK ground state, with core levels and field gradients, in VASP (156 atoms): 518 s on 16 vCPUs (Intel Xeon).", "HSE06 ground state, with core levels and field gradients, in VASP (156 atoms): 3,998 s on 16 vCPUs (Intel Xeon)."]}